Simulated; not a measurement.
{"formula": "HgIn2Te4", "space_group": "I-4", "property": "relaxed structure and ground state", "method": {"name": "revPBE", "program": "dft", "in_general": "The crystal is relaxed with density functional theory in a plane-wave PAW code, using revPBE, a GGA functional, with spin. DFT starts from a learned potential's guess (PET-MAD or PET-OMat) where that lies near the starting structure, and from the starting structure too where the guess goes far. A few collinear magnetic orders are tried wherever a moment survives, and the relaxation keeps the starting symmetry unless such an order lowers it. All this is at 0 K, for perfectly ordered crystals, without zero-point energy, spin–orbit coupling, a Hubbard U or long-range dispersion forces.", "caveats": ["Spin–orbit coupling, which is left out, may narrow or close this gap. In our tests on 257 tellurides, pooled over methods from PBE and r²SCAN to hybrids and G₀W₀, it took 0.2 eV off the gap in the median, and up to 0.6.", "Two orderings of Hg and In have been reported. This is the one in I-4, and the one in I-42m is calculated apart."]}, "structure": {"cell": {"a": 6.527, "c": 12.861}, "sites": [["Hg", "2a", 0, 0, 0], ["In", "2b", 0, 0, 0.5], ["In", "2c", 0, 0.5, 0.25], ["Te", "8g", 0.2295, 0.2639, 0.6354]], "relaxed_in": "revPBE", "starting_structure": "a measured one from the Crystallography Open Database", "before_relaxation": {"space_group": "I-4", "cell": {"a": 6.186, "c": 12.37}, "sites": [["Hg", "2a", 0, 0, 0], ["In", "2b", 0, 0, 0.5], ["In", "2c", 0, 0.5, 0.25], ["Te", "8g", 0.23, 0.27, 0.635]]}}, "values": {"volume_Å3_per_atom": 39.14, "density_g_per_cm3": 5.7, "formation_energy_eV_per_atom": -0.304, "band_gap_eV": 0.59, "least_direct_gap_eV": 0.59, "magnetic_order": "none"}, "measured": ["Measured at an unlisted temperature: a = 6.186 Å and c = 12.370 Å (Hahn et al., Zeitschrift für anorganische und allgemeine Chemie 279, 241, 1955; COD 1537380). The relaxed volume is 15.8% larger. In the measured cell, the relaxed fractional coordinates put every atom within 0.04 Å of its measured place."], "notes_on_the_results": {"notes": ["Relaxed HgIn₂Te₄: space group I-4, 7 atoms in the primitive cell, 39.14 Å³ per atom, 5.70 g/cm³", "Neighbours: Hg has 4 Te at 2.92 Å [HgTe₄ tetrahedron]. In1 has 4 Te at 2.87 Å [InTe₄ tetrahedron, angles 105 to 112°]. In2 has 4 Te at 2.87 Å [InTe₄ tetrahedron, angles 105 to 118°]. Te has 2 In at 2.87 Å and 1 Hg at 2.92 Å.", "Formation energy: −0.304 eV per atom, from fcc Hg (space group Fm-3m; revPBE puts this form 1 meV per atom lower than α-Hg), tetragonal In (space group I4/mmm) and trigonal Te (space group P3_121).", "Magnetism: no moments survive from a start with parallel spins.", "Band gap (revPBE): 0.59 eV, direct, at Γ. Spin–orbit coupling, which is left out, may narrow or close this gap. In our tests on 257 tellurides, pooled over methods from PBE and r²SCAN to hybrids and G₀W₀, it took 0.2 eV off the gap in the median, and up to 0.6."]}, "run_times": {"this_calculation": ["revPBE single point, 2 runs (7 atoms): 10 s (36 k-points, spin-polarised) and 13 s (128 k-points) on 4 vCPUs (AMD EPYC).", "revPBE relaxation, 2 runs (7 atoms): 19 s (128 k-points, 3 steps) and 26 s (75 k-points, 7 steps) on 4 vCPUs (AMD EPYC).", "revPBE single point with band energies, 2 runs (7 atoms, 75 k-points): 6 s (bands at 3 k-points) and 21 s (bands at 80 k-points) on 4 vCPUs (AMD EPYC).", "Together these used 6.3 vCPU-minutes."]}}